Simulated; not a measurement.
{"material": "CrP₂ on β-Ga₂O₃(010)", "family": "contacts to zinc oxide and gallium oxide", "design": {"semiconductor": "beta-Ga2O3", "face": "(010)", "contact": "CrP2"}, "name": "CrP₂ on β-Ga₂O₃(010)", "semiconductor": "beta-Ga2O3", "semiconductor_face": "(010)", "contact": "CrP2", "contact_structure": "relaxed from COD 2107004", "contact_space_group": "C2/m", "spin": "none, so any magnetic order is left out", "terminating_element": null, "segregated_element": null, "method": "Periodic cells of alternating semiconductor and contact, each with two interfaces and its own orientation of the contact, which takes the strain. The learned potential PET-MAD chose each cell's endings and arrangement. The DFT code then relaxed all but the semiconductor's middle in r²SCAN (PAW, 480 eV). A barrier joins r²SCAN's Fermi level to the bulk's HSE06 band edges through the electrostatic potential in that middle. It and the interface energy are means of the cell's two interfaces. The interface energy is against the bulk semiconductor and the strained contact, whose strain energy is the learned potential's, at the chemical potentials given, which are in the middle of any range that is left free, and against the pure element for any added atoms. That with no reservoir has each cell at the potentials that favour it least, of those that the two crystals allow. A relaxation has settled once its forces are under 0.12 eV/Å and the next step promises under 0.03 eV, or once they are under 0.35 eV/Å and two steps have gained under 0.03 eV.", "check_against_measurements": {"summary": "This method failed its comparison with measurements on such contacts. Against published electron barriers of 28 contacts on ZnO and β-Ga₂O₃, it was 0.57 eV off (root mean square), and 0.28 eV too low on average. The difference between two contacts was 0.75 eV off, which is worse than the 0.25 eV of predicting none, as it makes barriers vary with the metal far more than measured ones do. Compounds and interface energies are unchecked. That comparison came before the search was made to favour stoichiometric faces, and a rerun of most of its cases was still worse than predicting none. The calculated gaps of ZnO and β-Ga₂O₃ are only 2.50 and 4.19 eV, against a measured 3.35 (as quoted in Allen's thesis, University of Canterbury, 2008) and 4.88 (as quoted by Mock et al., Physical Review B 96, 245205, 2017), so hole barriers are probably too low. So these values are this method's, and aren't known to be a real contact's.", "properties": {}}, "notes": ["with one cell, the barrier is that of the arrangement found, and another search could give a different one", "every interface is clean and at 0 K; the search lets the outer 3 to 4 Å of each crystal mix, which for a reactive metal can take up most or all of the contact, as that may be only 11 Å thick", "the search is short and can miss the lowest arrangement, and the barriers have no image lowering or band bending", "the k-mesh is shifted to leave out the zone's centre, so states at a band's very edge aren't sampled; a negative barrier means that the Fermi level lies in the band, and its size is rough", "in choosing the cells, any more or less O than a stoichiometric face has was priced at whichever end of the semiconductor's range of chemical potentials favours it least"], "caution": "Some of these results are doubtful; see the notes after them.", "electron_barrier_eV": 0.51, "hole_barrier_eV": 3.67, "hse06_band_gap_eV": 4.19, "interface_energy_J_per_m2": 1.84, "interface_energy_with_no_reservoir_J_per_m2": 1.88, "values_are": "means over the cells", "cells_without_a_result": 0, "barrier_standard_error_eV": 0.43, "barrier_standard_error_is": "from the difference between a cell's two interfaces", "chemical_potentials_against_the_elements_eV": {"Ga": -2.61, "O": -1.74, "Cr": -0.66, "P": -0.33}, "cells": [{"contact_face": "(20-1)", "contact_strains_percent": [-3.4, -3.6], "area_angstrom2": 69.1, "formula": "Cr32Ga60O90P63", "electron_barrier_eV": 0.51, "hole_barrier_eV": 3.67, "interface_energy_J_per_m2": 1.84, "rough_electron_barriers_at_the_semiconductors_upper_and_lower_faces_from_the_field_in_its_middle_eV": [0.94, 0.08], "k_mesh": [6, 2, 1], "largest_force_eV_per_angstrom": 0.028, "relaxation_settled": true, "thickest_mixed_layer_angstrom": 0.0, "contact_atoms": 95, "contact_atoms_over_3.6_angstrom_from_the_semiconductors": 70, "structure_from_the_learned_potential": {"lattice_angstrom": [[5.808, 0.0, 0.0], [2.884, 11.902, 0.0], [-1.75, 4.232, 39.808]], "species": ["P", "P", "P", "P", "P", "P", "P", "P", "Cr", "Cr", "Cr", "Cr", "Cr", "Cr", "Cr", "Cr", "P", "P", "P", "P", "P", "P", "P", "P", "O", "O", "O", "O", "Ga", "Ga", "Ga", "Ga", "O", "O", "O", "Ga", "Ga", "O", "O", "O", "Ga", "O", "Ga", "O", "O", "O", "O", "O", "Ga", "O", "Ga", "Ga", "O", "Ga", "Ga", "Ga", "Ga", "Ga", "O", "O", "O", "O", "O", "O", "Ga", "Ga", "Ga", "Ga", "O", "O", "O", "O", "O", "O", "Ga", "Ga", "Ga", "Ga", "O", "O", "O", "O", "O", "O", "Ga", "Ga", "Ga", "Ga", "O", "O", "O", "O", "O", "O", "Ga", "Ga", "Ga", "Ga", "O", "O", "O", "O", "O", "O", "Ga", "Ga", "Ga", "Ga", "O", "O", "O", "O", "O", "O", "Ga", "Ga", "Ga", "Ga", "O", "O", "O", "O", "O", "O", "Ga", "Ga", "Ga", "Ga", "O", "O", "O", "O", "O", "O", "Ga", "Ga", "Ga", "Ga", "O", "O", "O", "O", "O", "O", "Ga", "Ga", "Ga", "O", "Ga", "O", "O", "O", "O", "O", "O", "O", "Ga", "O", "Ga", "O", "Ga", "Ga", "O", "O", "O", "O", "Ga", "Ga", "O", "Ga", "Ga", "O", "O", "O", "P", "P", "P", "P", "P", "P", "P", "Cr", "Cr", "Cr", "Cr", "Cr", "Cr", "Cr", "Cr", "P", "P", "P", "P", "P", "P", "P", "P", "P", "P", "P", "P", "P", "P", "P", "P", "Cr", "Cr", "Cr", "Cr", "Cr", "Cr", "Cr", "Cr", "P", "P", "P", "P", "P", "P", "P", "P", "P", "P", "P", "P", "P", "P", "P", "P", "Cr", "Cr", "Cr", "Cr", "Cr", "Cr", "Cr", "Cr", "P", "P", "P", "P", "P", "P", "P", "P"], "cartesian_positions_angstrom": [[6.025, 8.837, -15.145], [3.128, 8.841, -15.135], [1.692, 2.836, -14.986], [4.593, 2.836, -14.976], [1.682, 6.182, -14.872], [4.592, 6.192, -14.825], [3.146, 0.276, -14.761], [0.239, 0.296, -14.709], [7.475, 10.528, -14.266], [6.041, 4.533, -14.252], [4.573, 10.526, -14.234], [3.138, 4.565, -14.233], [7.472, 8.023, -13.6], [4.573, 8.035, -13.545], [3.13, 2.068, -13.35], [6.083, 2.048, -13.188], [6.066, 6.412, -12.84], [3.102, 6.418, -12.798], [6.045, 9.591, -12.611], [3.078, 9.591, -12.585], [1.728, 3.761, -12.56], [1.724, 0.323, -12.55], [4.552, 0.434, -12.496], [4.547, 3.636, -12.468], [1.643, 4.173, -10.984], [4.507, 4.254, -10.963], [4.471, 0.027, -10.874], [1.648, 0.066, -10.867], [5.6, 5.82, -10.717], [1.093, 2.079, -10.717], [7.367, 9.823, -10.596], [2.907, 6.926, -10.579], [4.629, 7.542, -10.408], [7.27, 7.954, -10.242], [2.784, 2.197, -9.515], [4.284, 1.093, -9.295], [4.381, 10.885, -9.289], [5.944, 9.9, -9.148], [5.91, 1.968, -9.163], [2.755, 10.1, -9.136], [2.949, 4.028, -9.057], [2.962, 5.865, -9.052], [5.784, 7.882, -8.94], [6.042, 5.903, -8.973], [4.271, 0.139, -7.716], [4.41, 11.904, -7.713], [1.558, 3.779, -7.654], [4.197, 3.861, -7.608], [2.905, 7.029, -7.58], [4.496, 7.949, -7.524], [5.78, 4.788, -7.583], [7.35, 10.095, -7.583], [7.163, 8.074, -7.507], [1.253, 1.862, -7.552], [4.365, 10.876, -6.117], [4.304, 1.056, -6.09], [2.987, 4.039, -6.038], [5.726, 7.835, -6.026], [2.736, 10.046, -6.105], [5.908, 1.951, -6.071], [5.942, 9.891, -6.115], [2.723, 2.043, -6.107], [2.839, 5.965, -6.086], [5.845, 5.873, -6.101], [5.802, 4.873, -4.557], [2.89, 7.029, -4.557], [7.328, 10.013, -4.557], [1.364, 1.888, -4.557], [4.192, 3.996, -4.557], [4.5, 7.906, -4.557], [1.58, 3.888, -4.557], [7.111, 8.013, -4.557], [4.309, 0.045, -4.557], [4.382, 11.857, -4.557], [4.339, 10.824, -3.038], [4.352, 1.078, -3.038], [2.982, 4.062, -3.038], [5.709, 7.839, -3.038], [2.729, 9.947, -3.038], [5.962, 1.955, -3.038], [5.926, 9.839, -3.038], [2.766, 2.062, -3.038], [2.847, 5.996, -3.038], [5.844, 5.906, -3.038], [5.802, 4.873, -1.519], [2.89, 7.029, -1.519], [7.328, 10.013, -1.519], [1.364, 1.888, -1.519], [4.192, 3.996, -1.519], [4.5, 7.906, -1.519], [1.58, 3.888, -1.519], [7.111, 8.013, -1.519], [4.309, 0.045, -1.519], [4.382, 11.857, -1.519], [4.339, 10.824, 0.0], [4.352, 1.078, 0.0], [2.982, 4.062, 0.0], [5.709, 7.839, 0.0], [2.729, 9.947, 0.0], [5.962, 1.955, 0.0], [5.926, 9.839, 0.0], [2.766, 2.062, 0.0], [2.847, 5.996, 0.0], [5.844, 5.906, 0.0], [5.802, 4.873, 1.519], [2.89, 7.029, 1.519], [7.328, 10.013, 1.519], [1.364, 1.888, 1.519], [4.192, 3.996, 1.519], [4.5, 7.906, 1.519], [1.58, 3.888, 1.519], [7.111, 8.013, 1.519], [4.309, 0.045, 1.519], [4.382, 11.857, 1.519], [4.339, 10.824, 3.038], [4.352, 1.078, 3.038], [2.982, 4.062, 3.038], [5.709, 7.839, 3.038], [2.729, 9.947, 3.038], [5.962, 1.955, 3.038], [5.926, 9.839, 3.038], [2.766, 2.062, 3.038], [2.847, 5.996, 3.038], [5.844, 5.906, 3.038], [5.802, 4.873, 4.557], [2.89, 7.029, 4.557], [7.328, 10.013, 4.557], [1.364, 1.888, 4.557], [4.192, 3.996, 4.557], [4.5, 7.906, 4.557], [1.58, 3.888, 4.557], [7.111, 8.013, 4.557], [4.309, 0.045, 4.557], [4.382, 11.857, 4.557], [4.354, 10.838, 6.094], [4.343, 1.037, 6.106], [2.976, 4.058, 6.062], [5.715, 7.864, 6.049], [2.736, 9.972, 6.107], [5.956, 1.903, 6.082], [5.942, 9.86, 6.105], [2.761, 2.018, 6.085], [2.86, 6.012, 6.087], [5.851, 5.931, 6.071], [1.373, 1.84, 7.55], [5.809, 4.826, 7.536], [2.919, 7.089, 7.562], [1.577, 3.845, 7.536], [7.364, 10.052, 7.622], [7.142, 8.088, 7.596], [4.207, 3.931, 7.56], [4.501, 8.021, 7.61], [4.28, 0.04, 7.691], [4.378, 11.794, 7.689], [5.758, 5.963, 8.995], [2.909, 5.976, 9.011], [5.767, 7.848, 9.049], [5.958, 1.871, 9.073], [3.021, 4.056, 9.093], [2.755, 2.023, 9.103], [4.338, 1.083, 9.233], [4.307, 10.814, 9.252], [2.664, 10.017, 9.268], [5.859, 9.813, 9.351], [1.502, 3.99, 10.341], [7.064, 7.828, 10.459], [1.359, 2.1, 10.5], [5.739, 4.928, 10.5], [4.234, 3.939, 10.571], [2.719, 6.759, 10.621], [7.33, 9.648, 10.79], [1.435, 0.074, 10.81], [4.26, 7.863, 10.852], [4.283, 0.138, 10.86], [4.324, 8.432, 12.395], [4.296, 11.587, 12.408], [7.183, 11.711, 12.441], [2.816, 2.387, 12.5], [5.781, 2.38, 12.511], [5.787, 5.782, 12.631], [2.809, 5.742, 12.65], [2.813, 10.038, 13.193], [4.29, 4.074, 13.239], [5.763, 10.036, 13.219], [1.391, 4.077, 13.348], [4.3, 1.568, 14.118], [1.397, 1.549, 14.163], [5.691, 7.524, 14.162], [2.902, 7.531, 14.181], [8.641, 11.788, 14.607], [5.736, 11.791, 14.614], [4.297, 5.862, 14.664], [7.206, 5.933, 14.666], [7.197, 9.184, 14.767], [4.297, 9.268, 14.888], [2.852, 3.276, 14.918], [5.748, 3.279, 14.922], [2.844, 7.902, 16.521], [5.747, 7.908, 16.52], [1.399, 1.94, 16.541], [4.303, 1.943, 16.539], [1.395, 5.326, 16.773], [4.301, 5.316, 16.775], [2.824, 11.268, 16.719], [5.754, 11.269, 16.725], [2.85, 3.658, 17.32], [5.749, 3.658, 17.322], [4.29, 9.618, 17.288], [7.194, 9.603, 17.285], [7.199, 7.11, 18.25], [4.295, 7.11, 18.241], [5.754, 1.155, 18.235], [2.854, 1.154, 18.236], [2.847, 5.454, 18.784], [5.752, 5.455, 18.784], [4.287, 11.396, 18.75], [7.194, 11.391, 18.753], [1.399, 2.87, 19.007], [4.303, 2.868, 19.009], [2.841, 8.819, 18.993], [5.746, 8.82, 18.994], [7.199, 7.486, 20.668], [4.294, 7.486, 20.668], [5.755, 1.55, 20.637], [2.852, 1.55, 20.637], [5.748, 4.926, 20.897], [2.852, 4.925, 20.898], [7.197, 10.856, 20.861], [4.286, 10.857, 20.857], [1.394, 3.263, 21.413], [4.3, 3.264, 21.42], [2.838, 9.196, 21.409], [5.742, 9.196, 21.402], [5.745, 6.7, 22.388], [2.845, 6.696, 22.391], [4.306, 0.758, 22.319], [1.396, 0.758, 22.318], [1.392, 5.032, 22.933], [4.302, 5.04, 22.966], [2.837, 10.99, 22.872], [5.74, 10.99, 22.844], [5.752, 2.481, 23.107], [2.85, 2.48, 23.106], [7.202, 8.398, 23.135], [4.293, 8.407, 23.127]]}, "structure_relaxed_in_r2scan": {"lattice_angstrom": [[5.808, 0.0, 0.0], [2.884, 11.902, 0.0], [-1.757, 4.291, 39.755]], "species": ["P", "P", "P", "P", "P", "P", "P", "P", "Cr", "Cr", "Cr", "Cr", "Cr", "Cr", "Cr", "Cr", "P", "P", "P", "P", "P", "P", "P", "P", "O", "O", "O", "O", "Ga", "Ga", "Ga", "Ga", "O", "O", "O", "Ga", "Ga", "O", "O", "O", "Ga", "O", "Ga", "O", "O", "O", "O", "O", "Ga", "O", "Ga", "Ga", "O", "Ga", "Ga", "Ga", "Ga", "Ga", "O", "O", "O", "O", "O", "O", "Ga", "Ga", "Ga", "Ga", "O", "O", "O", "O", "O", "O", "Ga", "Ga", "Ga", "Ga", "O", "O", "O", "O", "O", "O", "Ga", "Ga", "Ga", "Ga", "O", "O", "O", "O", "O", "O", "Ga", "Ga", "Ga", "Ga", "O", "O", "O", "O", "O", "O", "Ga", "Ga", "Ga", "Ga", "O", "O", "O", "O", "O", "O", "Ga", "Ga", "Ga", "Ga", "O", "O", "O", "O", "O", "O", "Ga", "Ga", "Ga", "Ga", "O", "O", "O", "O", "O", "O", "Ga", "Ga", "Ga", "Ga", "O", "O", "O", "O", "O", "O", "Ga", "Ga", "Ga", "O", "Ga", "O", "O", "O", "O", "O", "O", "O", "Ga", "O", "Ga", "O", "Ga", "Ga", "O", "O", "O", "O", "Ga", "Ga", "O", "Ga", "Ga", "O", "O", "O", "P", "P", "P", "P", "P", "P", "P", "Cr", "Cr", "Cr", "Cr", "Cr", "Cr", "Cr", "Cr", "P", "P", "P", "P", "P", "P", "P", "P", "P", "P", "P", "P", "P", "P", "P", "P", "Cr", "Cr", "Cr", "Cr", "Cr", "Cr", "Cr", "Cr", "P", "P", "P", "P", "P", "P", "P", "P", "P", "P", "P", "P", "P", "P", "P", "P", "Cr", "Cr", "Cr", "Cr", "Cr", "Cr", "Cr", "Cr", "P", "P", "P", "P", "P", "P", "P", "P"], "cartesian_positions_angstrom": [[6.032, 8.772, -15.142], [3.131, 8.767, -15.133], [1.7, 2.785, -14.987], [4.583, 2.797, -14.98], [1.679, 6.119, -14.853], [4.597, 6.142, -14.797], [3.144, 0.224, -14.727], [0.249, 0.243, -14.661], [7.479, 10.488, -14.23], [6.042, 4.461, -14.211], [4.584, 10.462, -14.152], [3.142, 4.506, -14.204], [7.47, 7.965, -13.617], [4.577, 7.973, -13.536], [3.145, 2.022, -13.362], [6.081, 1.988, -13.142], [6.071, 6.355, -12.838], [3.094, 6.372, -12.79], [6.108, 9.56, -12.589], [3.03, 9.556, -12.554], [1.757, 3.673, -12.526], [1.75, 0.297, -12.534], [4.53, 0.388, -12.473], [4.528, 3.574, -12.425], [1.664, 4.072, -10.933], [4.489, 4.202, -10.904], [4.464, 0.034, -10.83], [1.631, 0.067, -10.826], [5.536, 5.838, -10.716], [1.025, 2.036, -10.701], [7.389, 9.818, -10.551], [2.864, 6.894, -10.587], [4.58, 7.566, -10.384], [7.264, 7.951, -10.18], [2.732, 2.145, -9.37], [4.266, 1.084, -9.272], [4.386, 10.88, -9.273], [5.942, 9.895, -9.086], [5.876, 1.978, -9.118], [2.769, 10.084, -9.081], [2.969, 4.012, -9.107], [2.936, 5.849, -9.04], [5.76, 7.884, -8.944], [5.988, 5.913, -8.966], [4.27, 0.123, -7.69], [4.406, 11.899, -7.695], [1.574, 3.803, -7.625], [4.193, 3.881, -7.606], [2.895, 7.01, -7.59], [4.483, 7.936, -7.504], [5.787, 4.789, -7.586], [7.35, 10.081, -7.571], [7.153, 8.06, -7.474], [1.292, 1.874, -7.582], [4.364, 10.876, -6.124], [4.325, 1.064, -6.098], [2.987, 4.041, -6.066], [5.724, 7.83, -6.04], [2.736, 10.043, -6.079], [5.938, 1.937, -6.07], [5.938, 9.887, -6.079], [2.74, 2.046, -6.084], [2.843, 5.966, -6.071], [5.837, 5.871, -6.088], [5.802, 4.873, -4.557], [2.89, 7.029, -4.557], [7.328, 10.013, -4.557], [1.364, 1.888, -4.557], [4.192, 3.996, -4.557], [4.5, 7.906, -4.557], [1.58, 3.888, -4.557], [7.111, 8.013, -4.557], [4.309, 0.045, -4.557], [4.382, 11.857, -4.557], [4.339, 10.824, -3.038], [4.352, 1.078, -3.038], [2.982, 4.062, -3.038], [5.709, 7.839, -3.038], [2.729, 9.947, -3.038], [5.962, 1.955, -3.038], [5.926, 9.839, -3.038], [2.766, 2.062, -3.038], [2.847, 5.996, -3.038], [5.844, 5.906, -3.038], [5.802, 4.873, -1.519], [2.89, 7.029, -1.519], [7.328, 10.013, -1.519], [1.364, 1.888, -1.519], [4.192, 3.996, -1.519], [4.5, 7.906, -1.519], [1.58, 3.888, -1.519], [7.111, 8.013, -1.519], [4.309, 0.045, -1.519], [4.382, 11.857, -1.519], [4.339, 10.824, 0.0], [4.352, 1.078, 0.0], [2.982, 4.062, 0.0], [5.709, 7.839, 0.0], [2.729, 9.947, 0.0], [5.962, 1.955, 0.0], [5.926, 9.839, 0.0], [2.766, 2.062, 0.0], [2.847, 5.996, 0.0], [5.844, 5.906, 0.0], [5.802, 4.873, 1.519], [2.89, 7.029, 1.519], [7.328, 10.013, 1.519], [1.364, 1.888, 1.519], [4.192, 3.996, 1.519], [4.5, 7.906, 1.519], [1.58, 3.888, 1.519], [7.111, 8.013, 1.519], [4.309, 0.045, 1.519], [4.382, 11.857, 1.519], [4.339, 10.824, 3.038], [4.352, 1.078, 3.038], [2.982, 4.062, 3.038], [5.709, 7.839, 3.038], [2.729, 9.947, 3.038], [5.962, 1.955, 3.038], [5.926, 9.839, 3.038], [2.766, 2.062, 3.038], [2.847, 5.996, 3.038], [5.844, 5.906, 3.038], [5.802, 4.873, 4.557], [2.89, 7.029, 4.557], [7.328, 10.013, 4.557], [1.364, 1.888, 4.557], [4.192, 3.996, 4.557], [4.5, 7.906, 4.557], [1.58, 3.888, 4.557], [7.111, 8.013, 4.557], [4.309, 0.045, 4.557], [4.382, 11.857, 4.557], [4.349, 10.836, 6.102], [4.345, 1.037, 6.116], [2.977, 4.058, 6.08], [5.716, 7.865, 6.072], [2.728, 9.981, 6.088], [5.958, 1.901, 6.065], [5.937, 9.862, 6.078], [2.764, 2.025, 6.062], [2.861, 6.01, 6.077], [5.844, 5.931, 6.057], [1.372, 1.855, 7.551], [5.81, 4.846, 7.542], [2.911, 7.077, 7.574], [1.574, 3.856, 7.516], [7.357, 10.044, 7.627], [7.132, 8.07, 7.564], [4.206, 3.953, 7.561], [4.502, 7.996, 7.603], [4.291, 0.042, 7.681], [4.396, 11.816, 7.665], [5.775, 5.976, 8.991], [2.902, 5.97, 9.021], [5.755, 7.865, 9.077], [5.953, 1.875, 9.05], [3.033, 4.05, 9.122], [2.758, 2.026, 9.076], [4.337, 1.076, 9.239], [4.361, 10.839, 9.24], [2.747, 9.985, 9.177], [5.916, 9.832, 9.257], [1.504, 3.978, 10.331], [7.096, 7.889, 10.428], [1.352, 2.082, 10.486], [5.748, 4.931, 10.496], [4.255, 3.916, 10.566], [2.697, 6.758, 10.639], [7.477, 9.709, 10.738], [1.438, 0.056, 10.788], [4.279, 7.845, 10.828], [4.28, 0.05, 10.801], [4.335, 8.371, 12.395], [4.29, 11.579, 12.419], [7.161, 11.673, 12.427], [2.793, 2.32, 12.512], [5.794, 2.308, 12.529], [5.796, 5.755, 12.632], [2.796, 5.736, 12.664], [2.792, 10.015, 13.128], [4.29, 4.078, 13.171], [5.751, 10.028, 13.219], [1.39, 4.07, 13.309], [4.292, 1.536, 14.106], [1.391, 1.514, 14.165], [5.702, 7.498, 14.136], [2.894, 7.518, 14.164], [8.626, 11.747, 14.57], [5.729, 11.758, 14.606], [4.299, 5.836, 14.641], [7.204, 5.902, 14.653], [7.183, 9.134, 14.78], [4.316, 9.217, 14.895], [2.841, 3.258, 14.904], [5.748, 3.259, 14.91], [2.842, 7.856, 16.51], [5.743, 7.865, 16.502], [1.396, 1.932, 16.515], [4.295, 1.93, 16.516], [1.39, 5.316, 16.753], [4.294, 5.312, 16.744], [2.819, 11.238, 16.691], [5.747, 11.249, 16.715], [2.847, 3.653, 17.298], [5.745, 3.651, 17.297], [4.29, 9.592, 17.274], [7.192, 9.578, 17.277], [7.196, 7.074, 18.241], [4.292, 7.076, 18.232], [5.751, 1.116, 18.206], [2.851, 1.119, 18.213], [2.842, 5.417, 18.764], [5.746, 5.418, 18.761], [4.282, 11.358, 18.724], [7.191, 11.352, 18.726], [1.394, 2.85, 18.985], [4.298, 2.85, 18.986], [2.837, 8.797, 18.986], [5.742, 8.797, 18.986], [7.196, 7.469, 20.64], [4.29, 7.466, 20.642], [5.751, 1.55, 20.597], [2.849, 1.547, 20.599], [5.74, 4.932, 20.872], [2.845, 4.932, 20.875], [7.191, 10.854, 20.836], [4.281, 10.854, 20.831], [1.393, 3.268, 21.386], [4.298, 3.27, 21.396], [2.837, 9.196, 21.391], [5.739, 9.194, 21.38], [5.74, 6.678, 22.362], [2.84, 6.672, 22.37], [4.304, 0.74, 22.29], [1.391, 0.741, 22.284], [1.384, 5.008, 22.906], [4.301, 5.018, 22.947], [2.835, 10.968, 22.852], [5.732, 10.968, 22.819], [5.75, 2.46, 23.072], [2.842, 2.468, 23.075], [7.192, 8.396, 23.107], [4.288, 8.407, 23.095]]}}], "notes_on_the_results": {"notes": ["at electron barriers under 0.31 eV the Fermi level is inside r²SCAN's own conduction band, whose electrons may hold the barrier up", "the valence edge is the highest level on the k-mesh, without spin–orbit coupling, so the gap and the hole barrier may be a little over this method's converged values"]}, "run_times": ["structure search with the learned potential PET-MAD (245 atoms): 930 s on 16 vCPUs (Intel Xeon).", "r²SCAN relaxation (245 atoms): 631 s on 16 vCPUs (Intel Xeon).", "r²SCAN single point (245 atoms): 4,030 s on 16 vCPUs (Intel Xeon)."]}